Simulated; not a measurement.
{"material": "Al0.75Sc0.25N with Mg on 12.5% of the cation sites and compensating vacancies on 4.17% of the N sites, stress-free", "wanted": "its permittivity, stiffness and piezoelectric constants", "series": ["Wurtzites with 6 Mg on cation sites and 2 anion vacancies, in a cell of 48 formula units, stress-free: the host changes", "Al0.75Sc0.25N with 3n Mg on cation sites and n anion vacancies, in a cell of 48 formula units, stress-free: the number n changes", "Al0.75Sc0.25N with 6 X on cation sites and 2 anion vacancies, in a cell of 48 formula units, stress-free: the element X changes"], "method": "Plane-wave PAW DFT in our DFT code, at 0 K, in a neutral periodic cell of 48 formula units, Al30Sc12Mg6N46, with a smooth cutoff centred at 570 eV (510 in HSE06). Structures were searched with the learned potential PET-MAD, and relaxed on the forces of r²SCAN+rVV10. The cations are in one fixed quasi-random arrangement. Vacancies and guest anions are on the lowest sites that a search of the stress-free phase found. The cell's a and c are relaxed, and it keeps its hexagonal shape. Values in r²SCAN, PBEsol, LDA and HSE06 are each relaxed again in that functional, on its own lattice. Gaps are between the last filled and the first empty level on four k-points that include Γ, after a search for lower electronic states. Optical permittivities and Born charges are by perturbation theory, on k-points that our DFT code refines. The ions' harmonic response, the stiffness and the Berry phases are by finite differences on the k-point (¼, ¼, ¼), and in HSE06 on those four points.", "definitions": "Permittivities are relative and at fixed strain, stiffnesses are at fixed field, and piezoelectric constants are the proper ones. All are those of one domain, with no part from moving walls, hopping defects or a change of phase. Axis 3 is c, from a cation to the anion that it bonds along c, and the tensors are averaged about it. d33f = e33/C33 and e31f = e31 − e33·C13/C33 are a clamped film's, kt² = e33²/(e33² + ε₀·ε33·C33), and the sound speed is the longitudinal one at open circuit. The effective polar frequency is that at which one vibration with all the Born charges' strength would give the ions' part of the permittivity. The shifts are means along axis 3, for a field or a strain along it, and linearity is tested only there. Coordinations are Hoppe's effective ones.", "known_errors": ["Mean errors of r²SCAN+rVV10 against measurements at room temperature, with marks that were set beforehand: undoped wurtzites' stiffness, 5% on 15 values (mark 10%); undoped wurtzites' piezoelectric constants, 17% on 6 values (mark 20%); undoped wurtzites' static permittivity, 8% on 5 values (mark 15%); AlScN's stiffness, 5% on 14 values (mark 10%) and 8% on 6 changes with doping (mark 50%); AlScN's piezoelectric constants e, 10% on 11 values (mark 20%) and 22% on 2 changes with doping (mark 50%); AlScN's piezoelectric constants d, 13% on 7 values (mark 30%); d33 in wurtzite alloys other than AlScN, 57% on 4 values (mark 30%), which misses; their gain in d33, 37% on 6 changes with doping (mark 50%); AlN alloys' coupling, 36% on 7 values (mark 30%) and 65% on 2 changes with doping (mark 50%), which misses; AlN alloys' sound speed, 6% on 5 values (mark 7%) and 20% on 3 changes with doping (mark 50%); AlN alloys' static permittivity, 19% on 8 values (mark 20%); wurtzites' optical permittivity, 12% on 11 values (mark 10%) and 37% on 5 changes with doping (mark 50%), which misses.", "For AlN and its alloys alone, the sizes were off by these amounts: static permittivity −35 to +15% (9 values); constants e −13 to +24% (14 values); constants d −22 to +28% (9 values); coupling −4 to +94% (7 values); stiffness −16 to +14% (19 values); optical permittivity −6 to −3% (3 values).", "Most alloys' measured values are films' or resonators', and laboratories differ by up to about half, so that error may not all be the method's. Strained films, GaN's piezoelectric constants and hosts other than AlN, GaN and ZnO weren't checked against measurements.", "Against denser k-meshes, in three alloys, the semilocal permittivities, stiffnesses and e33 moved by 0.2% at most, and the shears' e by under 2%.", "In 8 polar cells VASP, along our DFT code's patterns of shifts, differed on average by 12.6% in the ions' part of ε33, 1.2% in e33 and 0.3% in C33.", "In 12 nitride alloys, the standard deviation between two or three quasi-random arrangements was 0 to 8% in e33, 1 to 12% in d33f and 0 to 5% in ε33."], "phases": {"wurtzite": {"static_permittivity_33": {"r²SCAN+rVV10": 13.45, "r²SCAN": 13.34, "PBEsol": 14.54, "LDA": 14.34, "HSE06": 13.28}, "static_permittivity_11": {"r²SCAN+rVV10": 9.37, "r²SCAN": 9.38, "PBEsol": 10.0, "LDA": 9.81, "HSE06": 9.12}, "optical_permittivity_33": {"r²SCAN+rVV10": 5.2, "r²SCAN": 5.15, "PBEsol": 5.79, "LDA": 5.72, "HSE06": 4.87}, "optical_permittivity_11": {"r²SCAN+rVV10": 4.93, "r²SCAN": 4.89, "PBEsol": 5.41, "LDA": 5.35, "HSE06": 4.65}, "e33_C_per_m2": {"r²SCAN+rVV10": 2.53, "r²SCAN": 2.45, "PBEsol": 2.68, "LDA": 2.8, "HSE06": 2.54}, "e31_C_per_m2": {"r²SCAN+rVV10": -0.65, "r²SCAN": -0.62, "PBEsol": -0.66, "LDA": -0.7, "HSE06": -0.63}, "e15_C_per_m2": {"r²SCAN+rVV10": -0.22, "r²SCAN": -0.22, "PBEsol": -0.23, "LDA": -0.24, "HSE06": -0.22}, "d33_pm_per_V": {"r²SCAN+rVV10": 24.4, "r²SCAN": 22.7, "PBEsol": 31.9, "LDA": 33.9, "HSE06": 24.4}, "d31_pm_per_V": {"r²SCAN+rVV10": -8.5, "r²SCAN": -7.9, "PBEsol": -11.0, "LDA": -11.7, "HSE06": -8.4}, "d15_pm_per_V": {"r²SCAN+rVV10": -2.5, "r²SCAN": -2.4, "PBEsol": -2.8, "LDA": -2.7, "HSE06": -2.4}, "d33f_pm_per_V": {"r²SCAN+rVV10": 13.8, "r²SCAN": 13.18, "PBEsol": 16.62, "LDA": 16.97, "HSE06": 13.92}, "e31f_C_per_m2": {"r²SCAN+rVV10": -2.23, "r²SCAN": -2.09, "PBEsol": -2.52, "LDA": -2.73, "HSE06": -2.21}, "thickness_coupling_kt2_percent": {"r²SCAN+rVV10": 22.7, "r²SCAN": 21.5, "PBEsol": 25.7, "LDA": 27.2, "HSE06": 23.1}, "C33_GPa": {"r²SCAN+rVV10": 183, "r²SCAN": 186, "PBEsol": 161, "LDA": 165, "HSE06": 182}, "C11_GPa": {"r²SCAN+rVV10": 270, "r²SCAN": 269, "PBEsol": 253, "LDA": 266, "HSE06": 271}, "C12_GPa": {"r²SCAN+rVV10": 134, "r²SCAN": 131, "PBEsol": 131, "LDA": 140, "HSE06": 132}, "C13_GPa": {"r²SCAN+rVV10": 114, "r²SCAN": 112, "PBEsol": 112, "LDA": 119, "HSE06": 113}, "C44_GPa": {"r²SCAN+rVV10": 89, "r²SCAN": 89, "PBEsol": 83, "LDA": 87, "HSE06": 91}, "sound_speed_along_c_km_per_s": {"r²SCAN+rVV10": 8.62, "r²SCAN": 8.62, "PBEsol": 8.24, "LDA": 8.32, "HSE06": 8.63}, "gap_eV": {"r²SCAN+rVV10": 1.7, "r²SCAN": 1.78, "PBEsol": 1.35, "LDA": 1.37, "HSE06": 2.48}, "lattice_constants_A": {"r²SCAN+rVV10": [3.272, 4.998], "r²SCAN": [3.274, 5.018], "PBEsol": [3.279, 4.984], "LDA": [3.255, 4.928], "HSE06": [3.273, 5.001]}, "what_explains_them_in_r²SCAN+rVV10": {"c_over_a": 1.528, "mean_u": 0.4045, "least_and_most_buckling_of_a_column_A": [-0.09, 0.68], "volume_per_cation_site_A3": 23.16, "density_g_per_cm3": 3.195, "by_element": {"Al": {"coordination": 3.9, "bond_A": 1.894, "bader_charge_e": 2.49, "born_charge_11_33_e": [2.55, 2.63], "shift_against_N_pm_per_MV_per_cm": 0.27, "shift_against_N_pm_per_percent_of_strain": 0.97}, "Mg": {"coordination": 3.6, "bond_A": 2.044, "bader_charge_e": 1.68, "born_charge_11_33_e": [1.84, 1.87], "shift_against_N_pm_per_MV_per_cm": 0.34, "shift_against_N_pm_per_percent_of_strain": 1.94}, "Sc": {"coordination": 3.8, "bond_A": 2.078, "bader_charge_e": 1.88, "born_charge_11_33_e": [3.01, 3.39], "shift_against_N_pm_per_MV_per_cm": 0.62, "shift_against_N_pm_per_percent_of_strain": 2.54}, "N": {"coordination": 3.8, "bond_A": 1.938, "bader_charge_e": -2.33, "born_charge_11_33_e": [-2.69, -2.85]}}, "largest_shear_stress_that_the_held_shape_leaves_GPa": 0.9, "vacancies'_and_guest_anions'_sites": [{"what": "anion vacancy", "bonded_sites": ["Al", "Al", "Mg", "Sc"], "nearest_dopant_A": 2.0, "nearest_vacancy_A": 5.6}, {"what": "anion vacancy", "bonded_sites": ["Al", "Al", "Mg", "Sc"], "nearest_dopant_A": 2.0, "nearest_vacancy_A": 5.6}], "effective_polar_frequency_11_33_per_cm": [589, 456], "ions'_part_of_the_permittivity_33": {"linear": 8.25, "between fields of ±1 MV/cm": 8.23}, "with_the_ions_clamped": {"e33_C_per_m2": -0.36, "C33_GPa": 343}, "ions'_part_of_e33_C_per_m2": {"linear": 2.89, "between strains of ±0.5%": 2.89}}}}, "changes": {"from": "AlN with Sc on 25% of the cation sites, stress-free", "the wurtzite phase's static permittivity along c": {"r²SCAN+rVV10": 1.48, "r²SCAN": 1.36, "PBEsol": 1.74, "LDA": 1.76, "HSE06": 1.42, "methods_agree_on_the_sign": "yes"}, "the wurtzite phase's e33, in C/m²": {"r²SCAN+rVV10": 0.28, "r²SCAN": 0.28, "PBEsol": 0.32, "LDA": 0.31, "HSE06": 0.27, "methods_agree_on_the_sign": "yes"}, "the wurtzite phase's d33 with its plane clamped, in pm/V": {"r²SCAN+rVV10": 4.74, "r²SCAN": 4.52, "PBEsol": 6.07, "LDA": 6.13, "HSE06": 4.72, "methods_agree_on_the_sign": "yes"}, "the wurtzite phase's thickness coupling kt², in %": {"r²SCAN+rVV10": 6.6, "r²SCAN": 6.5, "PBEsol": 7.7, "LDA": 7.7, "HSE06": 6.5, "methods_agree_on_the_sign": "yes"}, "the wurtzite phase's C33, in GPa": {"r²SCAN+rVV10": -65, "r²SCAN": -65, "PBEsol": -63, "LDA": -65, "HSE06": -64, "methods_agree_on_the_sign": "yes"}}, "r²SCAN+rVV10_structure_of_the_wurtzite_phase": {"cell_A": [[9.815, 0.0, 0.0], [0.0, 11.333, 0.0], [0.0, 0.0, 9.996]], "fractional_positions": {"Al": "0.9998 0.0020 0.0047; 0.1614 0.2411 0.9971; 0.9979 0.1587 0.2544; 0.1718 0.4077 0.1796; 0.9895 0.0005 0.5024; 0.9944 0.1599 0.7541; 0.9991 0.5016 0.0088; 0.1566 0.9190 0.2597; 0.9525 0.5191 0.5281; 0.1552 0.7525 0.5139; 0.9889 0.6692 0.7585; 0.1589 0.9203 0.7498; 0.3329 0.1709 0.2629; 0.4976 0.4019 0.2581; 0.5090 0.2444 0.5038; 0.3445 0.4993 0.0023; 0.4983 0.7536 0.0028; 0.5066 0.9228 0.2608; 0.5123 0.7502 0.5072; 0.4988 0.9185 0.7474; 0.8378 0.2400 0.0086; 0.6673 0.1600 0.2590; 0.6733 0.9994 0.5058; 0.8311 0.2431 0.5051; 0.6753 0.1605 0.7503; 0.8414 0.7560 0.0097; 0.8357 0.9241 0.2572; 0.6680 0.4963 0.4264; 0.6755 0.7165 0.7789; 0.8421 0.9198 0.7522", "Mg": "0.1525 0.2288 0.5079; 0.1613 0.4176 0.7629; 0.0056 0.6697 0.2559; 0.8661 0.3897 0.7771; 0.6704 0.5027 0.0092; 0.8337 0.7549 0.5001", "Sc": "0.1599 0.7531 0.9901; 0.3294 0.9984 0.0109; 0.5040 0.2536 0.9937; 0.3331 0.9928 0.4828; 0.3267 0.1643 0.7387; 0.5059 0.4185 0.7271; 0.3310 0.6762 0.2455; 0.3276 0.5033 0.4803; 0.3336 0.6688 0.7400; 0.6715 0.9949 0.9947; 0.8467 0.4046 0.2325; 0.6676 0.6791 0.2416", "N": "0.0014 0.0012 0.1948; 0.1645 0.2422 0.1978; 0.9834 0.1591 0.4398; 0.9986 0.0012 0.6930; 0.1459 0.2479 0.7059; 0.9978 0.1635 0.9470; 0.1730 0.4152 0.9790; 0.0196 0.4972 0.1969; 0.1687 0.7681 0.1923; 0.0131 0.6557 0.4593; 0.1441 0.9101 0.4486; 0.9904 0.5108 0.7044; 0.1495 0.7564 0.7095; 0.9839 0.6571 0.9487; 0.1551 0.9287 0.9377; 0.3320 0.0036 0.2309; 0.5015 0.2439 0.2070; 0.3409 0.1794 0.4540; 0.5101 0.4091 0.4575; 0.3304 0.9835 0.6941; 0.5163 0.2430 0.6952; 0.3243 0.1700 0.9477; 0.4983 0.4273 0.9329; 0.3377 0.4838 0.2125; 0.4967 0.7713 0.1889; 0.3343 0.6841 0.4676; 0.5205 0.9089 0.4490; 0.3282 0.4945 0.6800; 0.5172 0.7555 0.6966; 0.3444 0.6591 0.9580; 0.4952 0.9071 0.9350; 0.6654 0.0015 0.2033; 0.8323 0.2266 0.1959; 0.6667 0.1635 0.4495; 0.8309 0.4117 0.4554; 0.6691 0.9964 0.7022; 0.8332 0.2332 0.6921; 0.6809 0.1694 0.9382; 0.8459 0.4053 0.9794; 0.6561 0.4914 0.2265; 0.8392 0.7679 0.1956; 0.6588 0.6567 0.4507; 0.8312 0.9282 0.4447; 0.8358 0.7578 0.7077; 0.6698 0.6821 0.9585; 0.8509 0.9126 0.9422"}}, "run_times": ["one phase's search with PET-MAD, and its r²SCAN+rVV10 relaxations in our DFT code, 2 runs (94 atoms): 602 to 1,365 s each on 8 vCPUs (AMD EPYC).", "r²SCAN+rVV10 relaxations and responses to fields and strains, for 1 phase, in our DFT code (94 atoms): 58 s on one H200.", "the phases relaxed again in r²SCAN, in our DFT code, with steps from PET-MAD (94 atoms): 42 s on 8 vCPUs (AMD EPYC).", "r²SCAN relaxations and responses to fields and strains, for 1 phase, in our DFT code (94 atoms): 39 s on one H200.", "the phases relaxed again in PBEsol, in our DFT code, with steps from PET-MAD (94 atoms): 44 s on 8 vCPUs (AMD EPYC).", "PBEsol relaxations and responses to fields and strains, for 1 phase, in our DFT code (94 atoms): 36 s on one H200.", "the phases relaxed again in LDA, in our DFT code, with steps from PET-MAD (94 atoms): 32 s on 8 vCPUs (AMD EPYC).", "LDA relaxations and responses to fields and strains, for 1 phase, in our DFT code (94 atoms): 28 s on one H200.", "HSE06 relaxations and responses to fields and strains, for 1 phase, in our DFT code (94 atoms): 133 s on one H200."]}